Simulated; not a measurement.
{"formula": "In2BP3O12", "space_group": "P6_3/m", "property": "band gap under pressure", "method": {"name": "r²SCAN, from cells of slightly less and more volume with the shape and atoms relaxed, at 0 K", "program": "dft", "known_error": "In our tests of r²SCAN on nine mostly stiff crystals without moments, the gap's dE/d ln V was on average 1.0 eV from the measured one and its dE/dP 7 meV per GPa, though a soft crystal's error per GPa can be many times that."}, "notes": ["The remaining notes are on the crystal's structure and ground state.", "The gap in r²SCAN is typically 20 to 30% too narrow, by our tests."], "structure": {"cell": {"a": 8.205, "c": 7.8}, "sites": [["In", "4f", "1/3", "2/3", 0.0447], ["B", "2a", 0, 0, 0.25], ["P", "6h", 0.3501, 0.0417, 0.25], ["O", "6h", 0.0612, 0.1878, 0.25], ["O", "6h", 0.1244, 0.5131, 0.25], ["O", "12i", 0.1542, 0.735, 0.5866]], "relaxed_in": "r²SCAN", "starting_structure": "a measured one from the Crystallography Open Database"}, "values": {"gap_slope_with_pressure_meV_per_GPa": 58.3, "gap_slope_with_log_volume_eV": -3.88, "least_direct_gap_slope_with_log_volume_eV": -3.88, "hydrostatic_bulk_modulus_GPa": 66.5}, "ground_state": {"method": "r²SCAN", "program": "dft", "energy_above_hull_meV_per_atom": 11, "band_gap_eV": 4.86, "magnetic_order": "none"}, "notes_on_the_results": {"notes": ["With 2% less and more volume (steps of 0.02 in ln V), and the shape and atoms relaxed, the pressure changes by +1.36 and −1.30 GPa, which is a bulk modulus of 66.5 GPa. Each 1% of volume changes a by 0.38% and c by 0.24%.", "The r²SCAN gap changes by +75 meV when squeezed and by −81 meV when stretched, so dE/d ln V is −3.88 eV and dE/dP is 58.3 meV per GPa.", "The gap stays direct, so the least direct gap has nearly the same slope."]}, "run_times": {"this_property": ["r²SCAN relaxation in a fixed cell, 5 runs (36 atoms, 5×5×5 k-mesh): from 12 s (2 steps) to 28 s (6 steps) on 16 vCPUs (AMD EPYC), summing to 92 s.", "r²SCAN single point with band energies, 3 runs (36 atoms, 3×3×3 k-mesh, bands at 21 k-points): 8 to 10 s each on 16 vCPUs (AMD EPYC), summing to 26 s.", "Together these used 31 vCPU-minutes."]}}